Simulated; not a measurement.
{"material": "amorphous SiO₂/largely crystalline HfO₂ with an oxide layer of 50% Ag and 50% Ba", "family": "dipole layers between amorphous silica and largely crystalline hafnia", "design": {"dopant": "Ag", "codopant": "Ba", "share": 50}, "added_cations_1e14_per_cm2": {"Ag": 3.63, "Ba": 3.63}, "method": "Learned potentials made this structure. NEP89 quenched the two films, and PET-MAD relaxed them, and then, with every mass set to 25 u, melted the middle of the stack at 5000 K, held it at 3200 K for 4.5 ps, cooled it to 1400 K in 9 ps and then to 100 K, and relaxed it. r²SCAN at 500 eV (PAW, Γ point, dipole correction) then relaxed it for up to 12 steps, towards 0.12 eV/Å. Atoms tagged 0 stayed where the potentials put them, and those tagged 2 moved as one body. The undoped stacks' and crystalline oxides' values were calculated beforehand in the DFT code, with the same PAW files. A threshold shift is the vacuum step of a blank, which is the same stack with a layer of HfO₂, less this stack's.", "check_against_measurements": "This method missed its check: for six elements, differences between mean shifts were 0.32 V off, where 0.25 was allowed and predicting no change gives 0.44. That supports a large change's direction, and not its size. The other quantities are unchecked. No measured shift was compared for Ag. No measured shift was compared for Ba.", "limits": "There is no silicon channel, gate metal or fixed charge, and the layer was put at the interface by hand. The potentials have no explicit long-range electrostatics. PET-MAD's energies favour large dipoles more than r²SCAN's do, so it probably exaggerates differences between layers. The slab's free faces can set its gap. The melt's height is fixed by an assumed volume for each oxide, which the added thickness mostly repeats.", "note": "This is one small glass. Its step scatters from glass to glass by 0.6 to 1.2 V, depending on the layer, so only the mean of many is a prediction. A state's shares are as the DFT code divides it among the atoms, and another division would give other shares.", "zero_of_the_shifts": "The blank only adds HfO₂ to HfO₂, which should shift nothing, yet its vacuum step lies 0.26 ± 0.05 V from that of the stack with no layer, for an unknown cause. So the zero of these shifts is unsure by about that much, and those from the blank were mostly more negative than the measured ones.", "threshold_shift_of_all_cells_V": {"mean": -1.157, "standard_error": 0.089, "cells": 121, "mean_from_the_stack_with_no_layer": -0.899}, "r2SCAN": {"vacuum_step_hafnia_less_silica_eV": 0.855, "slab_gap_eV": 2.615, "highest_filled_state_shares": {"Si": 0.0, "O": 0.51, "Hf": 0.02, "Ag": 0.46, "Ba": 0.01}, "lowest_empty_state_shares": {"Si": 0.07, "O": 0.5, "Hf": 0.01, "Ag": 0.36, "Ba": 0.06}, "threshold_shift_V": -2.103, "largest_force_left_eV_per_angstrom": 0.108, "dopants": {"Ag": {"effective_coordination_number": 2.2, "oxygen_bond_angstrom": 2.151, "share_of_its_oxygens_on_Si": 0.33, "share_of_its_oxygens_on_Hf": 0.5}, "Ba": {"effective_coordination_number": 5.2, "oxygen_bond_angstrom": 2.689, "share_of_its_oxygens_on_Si": 0.39, "share_of_its_oxygens_on_Hf": 0.61}}, "Si_O_Si_bridges": 46, "oxygens_on_one_Si": 4, "O_O_bonds": 0}, "structure_from_the_learned_potentials": {"cell_angstrom": [10.5, 10.5, 29.0], "elements": "Si O O O O O O Si O Si O O Si O Si Si O O O O O O O Si O Si Si Si O Si O O Si O Si O O O Si Si O O O O O O Si Si O O O O O O Si Si O O O O O Si Si O O O O Si O Si O Si Hf O O Hf O O Hf Hf Hf O O Hf O O Hf O O O O O O Hf Hf O O Hf O O O O O O O O Hf O O Hf O O Hf Hf O O Hf O O O O O O Hf O Hf O O O Hf O O O Hf Hf Hf Hf O O O O O Hf Hf O O Ag Ba Ba Ag O Ag O Ag Ba O Ba O", "tags": "11101010101011101001100101010110001111101001011000011100110100110100000121111222111222112121221211121112111222122122121122212111121221212121222211111111111111", "positions_angstrom": [[7.341, 4.013, 11.812], [2.54, 10.283, 11.334], [0.06, 5.638, 14.032], [4.388, 4.452, 6.084], [2.527, 7.643, 11.652], [7.135, 4.186, 6.017], [2.496, 2.428, 11.801], [8.097, 5.47, 6.392], [7.075, 2.446, 12.153], [2.338, 1.19, 5.828], [6.441, 1.39, 9.807], [5.652, 2.505, 7.461], [5.651, 7.369, 9.646], [7.055, 6.564, 9.842], [10.093, 5.16, 12.614], [0.326, 8.301, 8.453], [8.25, 8.141, 11.901], [5.387, 7.601, 8.062], [7.51, 8.94, 6.995], [7.2, 10.469, 11.953], [3.721, 5.745, 12.813], [2.685, 3.723, 7.796], [7.8, 0.941, 7.586], [1.604, 3.574, 11.016], [9.202, 10.196, 5.44], [6.336, 1.231, 11.394], [0.176, 9.542, 5.771], [3.265, 6.209, 11.343], [9.549, 5.746, 5.692], [3.305, 1.207, 11.079], [10.079, 6.334, 11.452], [5.148, 8.707, 5.8], [6.307, 1.23, 8.233], [0.181, 9.492, 7.385], [1.762, 8.904, 10.978], [6.012, 4.819, 12.195], [9.581, 8.111, 9.5], [4.408, 6.539, 10.258], [7.351, 5.166, 9.094], [5.132, 10.328, 6.056], [8.535, 4.614, 12.713], [1.743, 5.409, 5.856], [5.978, 4.854, 8.298], [2.37, 4.982, 10.737], [0.517, 6.892, 7.663], [3.405, 1.638, 9.515], [4.894, 4.753, 13.417], [0.481, 6.482, 6.089], [0.49, 7.967, 5.303], [2.345, 2.781, 5.371], [3.814, 0.568, 5.511], [5.915, 8.692, 10.568], [1.627, 8.663, 9.385], [0.386, 3.863, 12.015], [2.765, 4.144, 6.226], [6.256, 7.944, 6.731], [7.72, 4.092, 10.238], [6.024, 8.454, 13.288], [8.501, 5.274, 7.968], [4.767, 1.03, 11.755], [6.557, 0.323, 5.393], [7.849, 10.387, 6.324], [6.767, 8.857, 11.966], [0.269, 8.915, 11.646], [1.267, 0.123, 5.199], [1.145, 2.846, 9.625], [5.297, 0.058, 7.682], [2.272, 2.344, 8.542], [1.971, 1.234, 7.412], [5.749, 4.013, 6.907], [7.004, 6.656, 6.112], [9.626, 7.85, 11.108], [9.944, 2.277, 23.366], [1.751, 4.019, 20.141], [4.31, 2.051, 18.439], [0.227, 5.729, 19.472], [4.684, 7.637, 19.937], [3.546, 4.026, 23.793], [2.103, 7.524, 22.271], [4.694, 5.774, 23.359], [8.102, 4.011, 18.086], [6.236, 4.911, 17.962], [3.967, 5.893, 18.48], [9.942, 5.776, 23.375], [5.944, 5.775, 21.774], [5.986, 0.524, 23.74], [0.538, 2.176, 19.671], [7.131, 4.08, 20.157], [8.794, 7.527, 23.801], [1.757, 9.336, 18.023], [8.797, 0.533, 23.801], [9.979, 0.524, 19.392], [8.795, 4.025, 23.796], [4.692, 9.272, 23.364], [0.556, 9.388, 19.68], [0.693, 9.27, 21.789], [0.096, 1.07, 14.565], [4.998, 5.921, 16.606], [9.818, 3.718, 19.277], [0.737, 4.028, 23.739], [7.156, 7.403, 19.989], [4.328, 9.661, 18.522], [9.403, 8.019, 16.309], [3.221, 9.273, 21.977], [1.477, 5.514, 18.004], [9.918, 7.8, 19.339], [3.216, 7.842, 18.565], [8.473, 2.277, 21.977], [0.737, 0.526, 23.739], [7.359, 7.526, 22.267], [3.8, 4.151, 16.57], [3.545, 7.524, 23.792], [9.944, 9.276, 23.376], [5.628, 5.752, 19.757], [8.472, 9.278, 21.99], [3.218, 5.775, 21.976], [2.963, 0.588, 17.943], [0.7, 2.275, 21.784], [2.009, 0.559, 20.109], [6.635, 0.566, 20.25], [0.692, 5.779, 21.787], [3.224, 2.273, 21.982], [5.986, 4.031, 23.739], [5.901, 2.395, 19.693], [3.546, 0.522, 23.795], [6.031, 9.232, 19.623], [8.093, 3.896, 16.103], [4.523, 4.009, 20.008], [5.522, 5.55, 14.681], [7.36, 0.527, 22.273], [1.864, 7.539, 20.085], [8.471, 5.778, 21.986], [5.985, 7.521, 23.735], [8.286, 7.738, 17.949], [7.357, 4.028, 22.267], [3.092, 3.978, 18.518], [4.692, 2.274, 23.372], [7.323, 9.423, 18.183], [5.946, 2.281, 21.789], [7.125, 2.248, 18.154], [0.736, 7.527, 23.749], [5.946, 9.27, 21.782], [2.108, 4.024, 22.267], [2.109, 0.523, 22.268], [9.052, 5.81, 18.22], [3.704, 7.492, 16.526], [0.607, 6.385, 16.161], [7.939, 6.652, 14.617], [5.711, 2.332, 16.016], [9.295, 2.448, 15.383], [3.369, 0.667, 16.012], [10.051, 9.827, 15.572], [4.428, 3.3, 13.809], [9.06, 0.53, 13.19], [2.089, 2.834, 14.91], [1.718, 2.322, 17.981], [3.793, 8.984, 14.556], [6.668, 7.098, 16.784]]}, "structure_after_r2SCAN": {"cell_angstrom": [10.5, 10.5, 29.0], "elements": "Si O O O O O O Si O Si O O Si O Si Si O O O O O O O Si O Si Si Si O Si O O Si O Si O O O Si Si O O O O O O Si Si O O O O O O Si Si O O O O O Si Si O O O O Si O Si O Si Hf O O Hf O O Hf Hf Hf O O Hf O O Hf O O O O O O Hf Hf O O Hf O O O O O O O O Hf O O Hf O O Hf Hf O O Hf O O O O O O Hf O Hf O O O Hf O O O Hf Hf Hf Hf O O O O O Hf Hf O O Ag Ba Ba Ag O Ag O Ag Ba O Ba O", "tags": "11101010101011101001100101010110001111101001011000011100110100110100000121111222111222112121221211121112111222122122121122212111121221212121222211111111111111", "positions_angstrom": [[7.311, 4.051, 11.814], [2.502, 10.312, 11.311], [0.087, 5.692, 13.947], [4.388, 4.452, 6.084], [2.511, 7.652, 11.598], [7.135, 4.186, 6.017], [2.456, 2.463, 11.77], [8.097, 5.47, 6.392], [7.028, 2.486, 12.143], [2.338, 1.19, 5.828], [6.427, 1.417, 9.799], [5.652, 2.505, 7.461], [5.638, 7.378, 9.653], [7.049, 6.581, 9.825], [10.055, 5.196, 12.565], [0.326, 8.301, 8.453], [8.212, 8.186, 11.853], [5.387, 7.601, 8.062], [7.51, 8.94, 6.995], [7.164, 10.507, 11.933], [3.662, 5.732, 12.759], [2.685, 3.723, 7.796], [7.8, 0.941, 7.586], [1.559, 3.597, 10.976], [9.202, 10.196, 5.44], [6.302, 1.266, 11.391], [0.176, 9.542, 5.771], [3.228, 6.213, 11.298], [9.549, 5.746, 5.692], [3.269, 1.235, 11.076], [10.012, 6.351, 11.386], [5.148, 8.707, 5.8], [6.307, 1.23, 8.233], [0.181, 9.492, 7.385], [1.739, 8.918, 10.966], [5.983, 4.868, 12.162], [9.565, 8.138, 9.468], [4.393, 6.533, 10.228], [7.348, 5.177, 9.101], [5.132, 10.328, 6.056], [8.507, 4.645, 12.705], [1.743, 5.409, 5.856], [5.978, 4.854, 8.298], [2.329, 4.999, 10.664], [0.517, 6.892, 7.663], [3.404, 1.651, 9.506], [4.856, 4.791, 13.385], [0.481, 6.482, 6.089], [0.49, 7.967, 5.303], [2.345, 2.781, 5.371], [3.814, 0.568, 5.511], [5.891, 8.712, 10.549], [1.62, 8.681, 9.366], [0.322, 3.896, 11.936], [2.765, 4.144, 6.226], [6.256, 7.944, 6.731], [7.711, 4.108, 10.24], [5.978, 8.514, 13.27], [8.501, 5.274, 7.968], [4.734, 1.055, 11.741], [6.557, 0.323, 5.393], [7.849, 10.387, 6.324], [6.734, 8.898, 11.957], [0.246, 8.922, 11.618], [1.267, 0.123, 5.199], [1.121, 2.839, 9.588], [5.297, 0.058, 7.682], [2.272, 2.344, 8.542], [1.971, 1.234, 7.412], [5.749, 4.013, 6.907], [7.004, 6.656, 6.112], [9.59, 7.878, 11.082], [9.791, 2.511, 23.29], [1.63, 4.252, 20.062], [4.189, 2.256, 18.395], [0.108, 5.996, 19.422], [4.534, 7.854, 19.858], [3.393, 4.26, 23.717], [1.95, 7.759, 22.195], [4.541, 6.008, 23.283], [8.0, 4.242, 18.04], [6.125, 5.13, 17.881], [3.856, 6.104, 18.394], [9.789, 6.01, 23.299], [5.791, 6.009, 21.698], [5.833, 0.758, 23.665], [0.411, 2.414, 19.596], [7.006, 4.316, 20.077], [8.641, 7.762, 23.726], [1.626, 9.555, 17.95], [8.644, 0.767, 23.725], [9.857, 0.766, 19.304], [8.642, 4.259, 23.721], [4.54, 9.506, 23.289], [0.415, 9.627, 19.603], [0.54, 9.504, 21.714], [0.032, 1.239, 14.559], [4.884, 6.115, 16.536], [9.699, 3.954, 19.22], [0.584, 4.262, 23.664], [7.013, 7.631, 19.887], [4.19, 9.873, 18.439], [9.3, 8.18, 16.248], [3.068, 9.507, 21.901], [1.358, 5.777, 17.956], [9.759, 8.063, 19.266], [3.077, 8.04, 18.492], [8.32, 2.512, 21.902], [0.584, 0.76, 23.664], [7.206, 7.761, 22.192], [3.69, 4.341, 16.508], [3.392, 7.758, 23.716], [9.792, 9.51, 23.301], [5.506, 5.98, 19.685], [8.319, 9.513, 21.914], [3.065, 6.009, 21.9], [2.826, 0.804, 17.905], [0.547, 2.51, 21.708], [1.877, 0.795, 20.02], [6.5, 0.786, 20.16], [0.539, 6.013, 21.712], [3.071, 2.508, 21.907], [5.834, 4.265, 23.664], [5.786, 2.619, 19.627], [3.393, 0.757, 23.72], [5.886, 9.458, 19.544], [8.031, 4.13, 16.034], [4.403, 4.238, 19.938], [5.456, 5.61, 14.636], [7.207, 0.762, 22.197], [1.706, 7.748, 20.001], [8.318, 6.012, 21.911], [5.832, 7.755, 23.66], [8.138, 7.964, 17.876], [7.204, 4.262, 22.192], [2.98, 4.197, 18.466], [4.54, 2.509, 23.296], [7.152, 9.638, 18.076], [5.794, 2.515, 21.713], [7.024, 2.483, 18.096], [0.583, 7.761, 23.673], [5.794, 9.505, 21.707], [1.955, 4.258, 22.191], [1.956, 0.758, 22.193], [8.931, 6.047, 18.172], [3.582, 7.684, 16.448], [0.507, 6.476, 16.055], [7.9, 6.698, 14.622], [5.623, 2.488, 16.005], [9.197, 2.616, 15.355], [3.27, 0.89, 15.971], [9.962, 9.982, 15.538], [4.399, 3.33, 13.748], [8.986, 0.664, 13.219], [1.996, 3.029, 14.929], [1.599, 2.556, 17.899], [3.775, 9.243, 14.612], [6.544, 7.297, 16.666]]}, "run_times": ["melt and quench of 2 cells with the learned potential PET-MAD, 64 runs (158 atoms): 1,926 to 5,491 s each on 4 vCPUs (AMD EPYC, Intel Xeon).", "r²SCAN relaxation, 122 runs (158 atoms): 113 to 1,238 s each on 16 vCPUs (AMD EPYC, Intel Xeon).", "HSE06 single point, 3 runs (158 atoms): 436 to 869 s each on 16 vCPUs (AMD EPYC, Intel Xeon)."]}